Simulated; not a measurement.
{"formula": "ScMo2O7F", "space_group": "P2/c", "property": "dielectric response", "method": {"name": "r²SCAN perturbation theory, at 0 K", "program": "dft", "known_error": "In our tests against measurements, in r²SCAN, electronic permittivities under 5, in transition metals' compounds, were typically 10% off (4 crystals), and static ones under 20 were 4% off (85, mostly measured at room temperature)."}, "notes": ["The indices and the reflectance, at normal incidence, hold well below the gap and above the vibrations, and the polarisability is by Clausius and Mossotti's relation. A single permittivity is a mean over directions, and the single index and the reflectance follow from the mean electronic permittivity. The principal indices are listed lowest first, and the birefringence is their spread.", "Tensors have x along a and y in the plane of a and b, and a Born tensor is that of the atom at its site's listed position, with a row for each direction of the field. An element's sites are numbered in the structure's order.", "The listed frequencies are harmonic, at Γ and transverse, with each degenerate set given once. Stability away from Γ wasn't calculated.", "The remaining notes are on the crystal's structure and ground state.", "The gap in r²SCAN is typically 20 to 30% too narrow, by our tests."], "caution": "Some of these results are doubtful; see the notes after them.", "values": {"static_permittivity": 15.4, "electronic_permittivity": 4.3, "ionic_permittivity": 11.1, "refractive_index": 2.07, "principal_refractive_indices": [1.987, 2.024, 2.202], "birefringence": 0.215, "reflectance_below_the_gap": 0.122, "electronic_polarisability_Å3_per_formula_unit": 18.0, "static_permittivity_tensor": [[8.0, 0, -0.46], [0, 12.5, 0], [-0.46, 0, 25.8]], "electronic_permittivity_tensor": [[3.95, 0, -0.01], [0, 4.1, 0], [-0.01, 0, 4.85]], "born_charges_e": [{"site": "Sc", "mean": 4.8, "tensor": [[3.82, 0, 0], [0, 5.51, 0], [-0.05, 0, 5.06]]}, {"site": "Mo", "mean": 5.83, "tensor": [[5.67, 0.29, -0.05], [0.43, 4.7, -0.37], [-0.04, -1.19, 7.12]]}, {"site": "O1", "mean": -2.71, "tensor": [[-1.05, 0, 0.46], [0, -1.85, 0], [0.86, 0, -5.24]]}, {"site": "O2", "mean": -2.46, "tensor": [[-0.96, -0.12, -0.39], [-0.21, -2.06, 0], [-0.6, -0.82, -4.35]]}, {"site": "O3", "mean": -1.89, "tensor": [[-0.82, -0.53, 0.23], [-0.5, -3.42, 0.97], [0.25, 1.18, -1.43]]}, {"site": "O4", "mean": -1.76, "tensor": [[-3.95, 0.18, -0.02], [0.29, -0.55, 0.06], [0, -0.06, -0.79]]}, {"site": "F", "mean": -1.52, "tensor": [[-2.65, 0, -0.02], [0, -1.0, 0], [-0.02, 0, -0.92]]}], "infrared_active_frequencies_cm-1": [86, 126, 143, 158, 158, 194, 206, 240, 241, 268, 275, 286, 289, 308, 345, 346, 349, 356, 364, 385, 429, 441, 509, 550, 769, 833, 851, 870, 914, 927], "permittivity_that_each_adds": [0.0, 0.02, 0.17, 0.23, 0.19, 0.16, 0.77, 4.22, 0.65, 0.26, 0.85, 0.01, 0.02, 0.12, 0.03, 0.0, 0.12, 0.13, 0.42, 0.23, 0.12, 0.26, 0.24, 1.22, 0.07, 0.01, 0.35, 0.05, 0.06, 0.15], "other_optical_frequencies_cm-1": [87, 103, 124, 134, 150, 154, 164, 189, 222, 228, 243, 248, 253, 278, 288, 308, 324, 324, 355, 370, 402, 410, 426, 441, 460, 498, 700, 733, 734, 865, 870, 929, 937], "highest_polar_longitudinal_frequency_cm-1": 999}, "structure": {"cell": {"a": 4.054, "b": 6.325, "c": 11.219, "beta": 90.32}, "sites": [["Sc", "2e", 0, 0.2154, 0.25], ["Mo", "4g", 0.0908, 0.3185, 0.5927], ["O", "2e", 0, 0.5608, 0.25], ["O", "4g", 0.0018, 0.3458, 0.069], ["O", "4g", 0.0153, 0.0574, 0.6325], ["O", "4g", 0.4875, 0.3334, 0.9046], ["F", "2f", 0.5, 0.2138, 0.25]], "relaxed_in": "r²SCAN", "starting_structure": "a guess, made by putting other elements into another crystal's structure, and relaxing or resizing it with learned potentials"}, "ground_state": {"method": "r²SCAN", "program": "dft", "energy_above_hull_meV_per_atom": 0, "magnetic_order": "none"}, "notes_on_the_results": {"notes": ["The k-mesh may be coarse for the vibrations. It wasn't refined further, since a small error in their forces would change the static permittivity by under 4%.", "Of the 11.1 that the ions add to the mean permittivity, 4.22 comes from the vibration at 240 cm⁻¹ (kinetic energy 76% O, 13% Mo and 11% Sc) and 1.22 from that at 550 cm⁻¹ (82% O and 17% Mo). The lowest vibration that adds 0.1 or more is at 143 cm⁻¹ (63% Sc, 17% F and 16% Mo), and adds 0.17. The polar vibrations' mean frequency, weighted by what each adds and taken over inverse squares, is 260 cm⁻¹.", "The lowest optical vibration's kinetic energy is 67% Mo and 33% O, and the highest one's 91% O.", "The structure's symmetry forbids piezoelectricity."]}, "run_times": {"this_property": ["r²SCAN DFPT Γ-point phonons, permittivity and Born charges with their ground state (22 atoms, 30 k-points, further k-points of its own for the field's response): 48 s on 16 vCPUs (AMD EPYC)."]}}